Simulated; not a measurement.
{"formula": "ZrSn2F8", "space_group": "C2/m", "property": "electronic permittivity and Born charges", "method": {"name": "HSE06 perturbation theory, with the ions held, on the structure from r²SCAN+rVV10", "program": "dft", "known_error": "In our tests of HSE06 on 19 crystals without moments, the electronic permittivity was typically 2% from the measured one, and at worst 35% too low."}, "notes": ["The indices and the reflectance, at normal incidence, hold well below the gap and above the vibrations, and the polarisability is by Clausius and Mossotti's relation. A single permittivity is a mean over directions, and the single index and the reflectance follow from the mean electronic permittivity. The principal indices are listed lowest first, and the birefringence is their spread.", "Tensors have x along a and y in the plane of a and b, and a Born tensor is that of the atom at its site's listed position, with a row for each direction of the field. An element's sites are numbered in the structure's order.", "The structure's stability wasn't tested in HSE06.", "The values leave out spin–orbit coupling.", "The remaining notes are on the crystal's structure and ground state.", "The gap of a halide in r²SCAN+rVV10 is typically 25 to 35% too narrow, by our tests."], "values": {"electronic_permittivity": 2.71, "refractive_index": 1.65, "principal_refractive_indices": [1.618, 1.647, 1.672], "birefringence": 0.054, "reflectance_below_the_gap": 0.06, "electronic_polarisability_Å3_per_formula_unit": 15.9, "electronic_permittivity_tensor": [[2.77, 0, -0.07], [0, 2.71, 0], [-0.07, 0, 2.65]], "born_charges_e": [{"site": "Zr", "mean": 5.2, "tensor": [[5.3, 0, -0.56], [0, 5.6, 0], [0.2, 0, 4.7]]}, {"site": "Sn", "mean": 3.04, "tensor": [[2.9, 0, 0.25], [0, 3.16, 0], [0.15, 0, 3.04]]}, {"site": "F1", "mean": -1.48, "tensor": [[-2.77, 0, 0.99], [0, -0.59, 0], [0.77, 0, -1.08]]}, {"site": "F2", "mean": -1.28, "tensor": [[-1.21, 0, -0.35], [0, -0.48, 0], [-0.29, 0, -2.15]]}, {"site": "F3", "mean": -1.44, "tensor": [[-0.78, -0.22, -0.31], [-0.36, -2.45, -0.81], [-0.36, -0.64, -1.08]]}]}, "structure": {"cell": {"a": 9.397, "b": 7.464, "c": 5.443, "beta": 105.57}, "sites": [["Zr", "2a", 0, 0, 0], ["Sn", "4i", 0.3627, 0, 0.6983], ["F", "4i", 0.1258, 0, 0.7521], ["F", "4i", 0.392, 0, 0.0919], ["F", "8j", 0.1265, 0.1933, 0.2102]], "relaxed_in": "r²SCAN+rVV10", "starting_structure": "a calculated one from the Alexandria database"}, "ground_state": {"method": "r²SCAN+rVV10", "program": "dft", "energy_above_hull_meV_per_atom": 50, "magnetic_order": "none"}, "notes_on_the_results": {"notes": ["Light that passes straight through the layers has indices of 1.647 and 1.663, which differ by 0.016."]}, "run_times": {"this_property": ["HSE06 single point (11 atoms, 12 k-points): 7 s on 16 vCPUs (Intel Xeon).", "HSE06 DFPT permittivity and Born charges with their ground state (11 atoms, 12 k-points, further k-points of its own for the field's response): 61 s on 16 vCPUs (Intel Xeon).", "Together these used 18 vCPU-minutes."]}}